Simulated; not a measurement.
{"formula": "SrIn2As2", "space_group": "P2/m", "property": "electric field gradients and quadrupole couplings", "method": {"name": "r²SCAN+rVV10", "program": "dft", "known_error": "In our tests on 74 crystals, 83 quadrupole couplings of various elements lay typically 10% from the measured ones, and within 25% four times in five, though small ones can be far off."}, "notes": ["The gradients are for atoms at rest. Vzz is the tensor's principal value of largest size. A coupling is the size of eQVzz/h, for the isotope's tabulated quadrupole moment Q (Stone, IAEA, INDC(NDS)-0833, 2021). A site's number counts its element's sites in the structure's order.", "Spin–orbit coupling is left out, which can move the gradients at and beside In. In our tests it moved some heavy elements' by next to nothing, and Bi's in Bi₂Se₃ by over half."], "caution": "Some of these results are doubtful; see the notes after them.", "values": {"sites": {"Sr1": {"Vzz_1e21_V_per_m2": 1.23, "asymmetry": 0.56, "isotope": "87Sr", "quadrupole_coupling_size_MHz": 9.08, "highest_NQR_line_MHz": 1.47}, "Sr2": {"Vzz_1e21_V_per_m2": -1.02, "asymmetry": 0.01, "isotope": "87Sr", "quadrupole_coupling_size_MHz": 7.5, "highest_NQR_line_MHz": 1.25}, "Sr3": {"Vzz_1e21_V_per_m2": 2.69, "asymmetry": 0.38, "isotope": "87Sr", "quadrupole_coupling_size_MHz": 19.8, "highest_NQR_line_MHz": 3.26}, "In1": {"Vzz_1e21_V_per_m2": -8.96, "asymmetry": 0.21, "isotope": "115In", "quadrupole_coupling_size_MHz": 167, "highest_NQR_line_MHz": 27.8}, "In2": {"Vzz_1e21_V_per_m2": -10.3, "asymmetry": 0.13, "isotope": "115In", "quadrupole_coupling_size_MHz": 193, "highest_NQR_line_MHz": 32.1}, "In3": {"Vzz_1e21_V_per_m2": -11.3, "asymmetry": 0.18, "isotope": "115In", "quadrupole_coupling_size_MHz": 211, "highest_NQR_line_MHz": 35.1}, "In4": {"Vzz_1e21_V_per_m2": -11.8, "asymmetry": 0.15, "isotope": "115In", "quadrupole_coupling_size_MHz": 221, "highest_NQR_line_MHz": 36.8}, "As1": {"Vzz_1e21_V_per_m2": -4.92, "asymmetry": 0.13, "Vzz_axis": "at 56° to its shortest bond (to In)", "isotope": "75As", "quadrupole_coupling_size_MHz": 37.0, "highest_NQR_line_MHz": 18.6}, "As2": {"Vzz_1e21_V_per_m2": 4.99, "asymmetry": 0.85, "Vzz_axis": "along b", "isotope": "75As", "quadrupole_coupling_size_MHz": 37.5, "highest_NQR_line_MHz": 20.9}, "As3": {"Vzz_1e21_V_per_m2": -6.16, "asymmetry": 0.39, "Vzz_axis": "at 73° to its shortest bond (to In)", "isotope": "75As", "quadrupole_coupling_size_MHz": 46.3, "highest_NQR_line_MHz": 23.7}, "As4": {"Vzz_1e21_V_per_m2": -4.05, "asymmetry": 0.23, "Vzz_axis": "at 59° to its shortest bond (to In)", "isotope": "75As", "quadrupole_coupling_size_MHz": 30.5, "highest_NQR_line_MHz": 15.4}}}, "structure": {"cell": {"a": 10.087, "b": 4.235, "c": 13.097, "beta": 95.66}, "sites": [["Sr", "1a", 0, 0, 0], ["Sr", "1g", 0.5, 0, 0.5], ["Sr", "2n", 0.1917, 0.5, 0.2815], ["In", "2m", 0.1173, 0, 0.5669], ["In", "2m", 0.3911, 0, 0.0591], ["In", "2n", 0.1951, 0.5, 0.8311], ["In", "2n", 0.4115, 0.5, 0.7202], ["As", "2m", 0.0426, 0, 0.7618], ["As", "2m", 0.4226, 0, 0.2656], ["As", "2n", 0.224, 0.5, 0.0366], ["As", "2n", 0.2747, 0.5, 0.5293]], "relaxed_in": "r²SCAN+rVV10", "starting_structure": "a guess, made by putting other elements into another crystal's structure, and relaxing or resizing it with learned potentials"}, "ground_state": {"method": "r²SCAN+rVV10", "program": "dft", "energy_above_hull_meV_per_atom": 13, "magnetic_order": "none"}, "notes_on_the_results": {"notes": ["By Löwdin's projections, As1's p orbital along the axis of Vzz holds 1.36 electrons, and the two across it 1.26 each on average; As2's p orbital along the axis of Vzz holds 1.23 electrons, and the two across it 1.32 each on average; As3's p orbital along the axis of Vzz holds 1.36 electrons, and the two across it 1.25 each on average. These counts move charge from anions to cations, so they compare only between sites with like neighbours, and to about 0.03 electron. In our tests an imbalance of under 0.2 electron followed the gradient poorly.", "Where the asymmetry is near 1, Vzz's sign and axis say little.", "The remaining notes are on the crystal's structure and ground state.", "The crystal lies 13 meV per atom above another structure of this formula, one from the Materials Project in space group P6_3/mmc.", "At its size, the gap in r²SCAN+rVV10 is typically 20 to 40% too narrow, by our tests, and can be under half the real one."]}, "run_times": {"this_property": ["r²SCAN+rVV10 single point with electric field gradients (20 atoms, 72 k-points): 20 s on 16 vCPUs (AMD EPYC).", "r²SCAN+rVV10 single point (20 atoms, 72 k-points): 36 s on 16 vCPUs (AMD EPYC).", "Together these used 15 vCPU-minutes."]}}